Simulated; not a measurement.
{"formula": "YH3", "space_group": "Fm-3m", "property": "relaxed structure and formation energy", "method": {"name": "r²SCAN", "program": "dft", "known_error": "On compounds other than oxides and halides in our tests, it missed measured formation enthalpies by 0.06 eV per atom and volumes by 1.6% on average. Its competing phases and elements may have used any of our builds. Put on one zero, their energies agreed within 0.13 meV per atom in nine of ten, but about one magnetic run in fifty ended in another state."}, "notes": ["A learned potential took the relaxation's first steps, and DFT finished it. No distortion of lower symmetry was looked for, except any that an order of spins or orbitals brings, so the crystal may be unstable against one.", "The hull is built from a list of measured and predicted phases of these elements, in the same method. Most of those were relaxed by a learned potential and then loosely by DFT, which in a few left the potential's cell as it was.", "In our tests the cohesive energies of 22 transition metals missed by 0.4 eV per atom on average, and a compound carries its elements' errors in proportion.", "The states at the Fermi level are averaged over about 0.1 eV.", "The formation energy leaves out zero-point energy, which matters with so much hydrogen.", "A label such as H1 counts that element's sites, in the structure's order.", "The formation energy is relative to hcp Y (ferromagnetic in r²SCAN, unlike the real metal; the moments lower that metal by about 40 meV per Y atom) and H₂ molecules."], "structure": {"cell": {"a": 5.157}, "sites": [["Y", "4a", 0, 0, 0], ["H", "4b", 0.5, 0.5, 0.5], ["H", "8c", 0.25, 0.25, 0.25]], "relaxed_in": "r²SCAN", "before_relaxation": {"source": "a calculated one from the Materials Cloud three-dimensional crystals database, as copied in the data set Massive Atomic Diversity", "space_group": "Fm-3m", "cell": {"a": 5.099}, "sites": [["Y", "4a", 0, 0, 0], ["H", "4b", 0.5, 0.5, 0.5], ["H", "8c", 0.25, 0.25, 0.25]]}}, "values": {"formation_energy_eV_per_atom": -0.629, "energy_above_hull_meV_per_atom": 85, "cohesive_energy_eV_per_atom": 3.41, "band_gap_eV": 0.0, "states_at_fermi_level_per_eV_per_atom": 0.07, "unenhanced_sommerfeld_coefficient_mJ_per_K2_per_mol_of_atoms": 0.16, "density_g_per_cm3": 4.45, "volume_Å3_per_atom": 8.57, "magnetic_order": "none", "dimensions_of_bonding": 3, "is_polar": false, "nearest_neighbours_Å": {"H–H": 2.23, "Y–H": 2.23}, "neighbours": {"Y": "14 H (8 at 2.23 and 6 at 2.58 Å) and 12 Y at 3.65 Å", "H1": "8 H at 2.23 Å and 6 Y at 2.58 Å", "H2": "4 Y at 2.23 Å"}, "lowest_mixture_of_other_formulas": [{"formula": "Y2H5", "space_group": "I4_1/amd", "share_of_atoms": 0.875, "formation_energy_eV_per_atom": -0.733, "structure_is_by_analogy": true}, {"formula": "H2", "share_of_atoms": 0.125}], "energy_above_that_mixture_meV_per_atom": 12}, "measured": ["Measured on YH3 (hexagonal, P-3c1): band gap 2.6 eV.", "Measured on YH3 (hexagonal close-packed): density 3.946 g/cm³ (X-ray density).", "Measured on YH3 (hexagonal, P-3c1): density 3.946 g/cm³.", "Measured on YH3 (P-3c1): formation enthalpy -64 kcal/mol (298.15 K).", "Measured on YH3 (P-3c1): formation enthalpy -64 kcal/mol, or -0.694 eV/atom (298.15 K).", "Measured on YH3 (P-3c1): volume 9.57 Å³/atom (diffraction)."], "notes_on_the_results": {"notes": ["Through its 14 H, Y shares faces with 12 Y, and corners with 6 Y.", "The crystal lies 85 meV per atom above another structure of this formula, a measured one (COD 1527835) in space group P-3c1. That structure has a formation energy of −0.713 eV per atom and 9.6 Å³ per atom, and is listed with 24 atoms in its primitive cell. On its own mesh of k-points, that structure's gap is 0.1 eV in r²SCAN (a full calculation, which looks between those k-points, may find it up to 1 eV narrower, or closed).", "No moments survive from a start with parallel spins.", "It has no gap, as the valence and conduction bands overlap, by at least 0.25 eV."]}, "run_times": {"relaxation_and_ground_state": ["r²SCAN single point, 3 runs (4 atoms): from 4 s (1,024 k-points, spin-polarised, light settings) to 5 s (7×7×7 k-mesh, spin-polarised) on 4 vCPUs (AMD EPYC), summing to 13 s.", "r²SCAN relaxation, 2 runs (4 atoms): 6 s (10×10×10 k-mesh, 5 steps) and 10 s (18×18×18 k-mesh, 4 steps) on 4 vCPUs (AMD EPYC).", "r²SCAN single point with band energies, 4 runs (4 atoms, 11×11×11 k-mesh): from 5 s (bands at 199 k-points) to 6 s (bands at 625 k-points) on 4 vCPUs (AMD EPYC), summing to 21 s.", "Together these used 3.3 vCPU-minutes."]}}